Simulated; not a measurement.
{"formula": "K2UO4", "space_group": "I4/mmm", "property": "point defect", "of": {"defect": "interstitial H"}, "method": {"name": "r²SCAN supercell at one k-point, searched from several starting structures in PBEsol, corrected for its size, and set against HSE06's band edges", "program": "VASP 6.6.1, with our DFT code for the band edges and the permittivity, and pydefect 0.10.1 for the correction"}, "notes": ["Charges from +1 to −1 were calculated, in a supercell of 49 atoms whose images lie 9.5 Å apart. There, at one mean-value k-point, away from Γ, VASP relaxed 13 defect structures with PBEsol, and then, with r²SCAN, the best at each charge that the defect held. A relaxation stops, often at its first step in the second functional, once it is predicted to gain under 4 meV more in the first or 8 meV in the second, and that gain is counted. One that runs out of steps may have up to 50 meV left. The size correction (after Kumagai and Oba) uses a static permittivity of 6.1 to 14.8 by axis.", "Only its likeliest places were calculated, so a lower one may have been missed. Only the nearest neighbours are listed, so longer bonds may be left out. HSE06 often makes so wide a gap too narrow, by a few tenths of an eV or, in the widest, by over 2 eV, so levels may lie further from one edge or both than is given, and one just inside the true gap may be missed. The edges' error also passes into the formation energies of charged states, and of those with a shallow or localised carrier.", "The remaining notes are on the crystal's structure and ground state.", "Where empty 5f levels set the gap, that in r²SCAN can be far narrower than a hybrid functional's, and we haven't tested it against measurement.", "With spin–orbit coupling a gap in r²SCAN is usually too narrow, so it needn't be nearer the real one than the gap without."], "caution": "Some of these results are doubtful; see the notes after them.", "values": {"host_band_gap_eV": 3.92, "stable_charges": [1, 0], "transition_levels": [{"charges": "+1/0", "above_valence_band_eV": 2.45, "below_conduction_band_eV": 1.47}], "formation_energy_with_fermi_level_at_valence_band_top_eV": {"+1": -1.52, "0": 0.93, "-1": 5.76}, "formation_energy_with_fermi_level_in_mid_gap_eV": 0.43, "growth_for_these_energies": {"favours_the_defect": "most", "chemical_potentials_from_elements_at_0_K_eV": {"H": -0.71}, "in_equilibrium_with": ["H₂ gas at 1000 K and 1 bar"]}, "unpaired_electrons": {"+1": 0, "0": 1}, "capture_of_a_carrier": {"charge_before": 0, "captures": "hole", "zero_phonon_line_eV": 2.45, "relaxation_energy_eV": 0.84, "mean_phonon_energy_meV": 85, "huang_rhys_factor": 9.9, "classical_barrier_to_nonradiative_capture_eV": 0.77, "emission_peak_if_radiative_eV": 1.61, "emission_width_at_300_K_eV": 0.65}}, "structure": {"cell": {"a": 4.34, "c": 13.2}, "sites": [["K", "4e", 0, 0, 0.3491], ["U", "2a", 0, 0, 0], ["O", "4c", 0, 0.5, 0], ["O", "4e", 0, 0, 0.146]], "relaxed_in": "r²SCAN", "starting_structure": "a measured one from the Crystallography Open Database"}, "ground_state": {"method": "r²SCAN", "program": "our DFT code", "energy_above_hull_meV_per_atom": 0, "magnetic_order": "none"}, "notes_on_the_results": {"notes": ["Aligned by the mean electrostatic potential, HSE06's valence-band top lies 0.82 eV below r²SCAN's, and its conduction-band bottom 0.86 eV above r²SCAN's, whose gap is 2.24 eV with the supercell's settings. These values leave out spin–orbit coupling, which narrows the ground state's gap by 0.57 eV. Unless it is said below, a deep level stays put while those edges move, so its depth changes by that edge's shift.", "At a charge of +1, it has 1 O at 0.98 Å. At a charge of 0, with one unpaired electron and 86% of the atoms' spin on one U, it has 1 O at 0.97 Å.", "At a charge of 0 the defect can capture a hole from the valence-band top, which frees 2.45 eV. The atoms then move, by 1.1 amu^½ Å in mass-weighted distance, and give 0.84 eV to phonons, so the emission peaks at 1.61 eV. Of that relaxation, 0.34 eV is the correction for the cell's size, mostly for the ions' polarisation beyond it. The motion and its forces are only those within the cell. By the forces that set off that motion, the phonons' mean energy is 85 meV, and so the Huang–Rhys factor is 9.9. That makes the band 0.63 eV wide at half its height in the cold, and 0.65 eV at 300 K. The two states' parabolas cross 0.77 eV up, which is the classical barrier to capture without light. Any error in HSE06's gap passes into these energies. Stiff modes rule the phonons' mean energy, so the Huang–Rhys factor is a lower bound. The hole is taken from its band's edge, though by this method it first traps itself in this crystal, by 0.36 eV, which would lower the zero-phonon line by as much. In our tests in GaN, this method's emission peaks were 0.15 to 0.9 eV too low.", "Much of the conduction-band bottom lies on U, whose 5f levels r²SCAN misplaces, so the defect's levels are less sure than usual.", "H₂ is taken as no richer than at 1000 K and 1 bar, and all else is at 0 K. Steam and hydrogen's other gaseous compounds are counted only as solids at 0 K, so in a crystal that hydrogen reduces easily the true formation energy is higher. With the Fermi level less than 1.52 eV above the valence-band top its energy is below zero, so it would form until it had pushed the Fermi level back."], "on_the_method": {"known_error": "This sort of defect wasn't checked systematically, but donors' levels deeper than 0.1 eV were 0.4 eV from measured ones on average, and anion vacancies' 0.6 eV; formation energies were 0.5 eV off for Schottky and Frenkel pairs, nearly all in halides, and a like calculation of neutral oxygen vacancies was 0.8 eV off."}}, "run_times": {"this_property": ["Our DFT code, r²SCAN single point (7 atoms, 72 k-points): 5 s on 4 vCPUs (AMD EPYC).", "Our DFT code, HSE06 single point (7 atoms, 72 k-points): 16 s on 16 vCPUs (AMD EPYC).", "Our DFT code, r²SCAN single point with band energies (7 atoms, 147 k-points, bands at 4 k-points): 8 s on 4 vCPUs (AMD EPYC).", "Our DFT code, r²SCAN DFPT Γ-point phonons, permittivity and Born charges with their ground state (7 atoms, 147 k-points, 256-point k-mesh for the field's response in a reduced basis, 576-point k-mesh for the sum of the electric susceptibility): 1.9 min on 16 vCPUs (AMD EPYC).", "pydefect, finite-size charge corrections, 15 runs: 2 to 3 s each on 4 vCPUs (AMD EPYC), summing to 39 s.", "Its runs, timed or not, include those on the perfect crystal, and any on an element, but not those behind its hull of competing phases."]}}